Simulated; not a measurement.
{"formula": "CaCr4C4", "space_group": "I4/m", "property": "magnetic ground state among collinear orders", "method": {"name": "r²SCAN", "program": "dft", "known_error": "On metals of V to Ni other than oxides and halides in our tests, it told rightly whether a magnet has a net moment or is an antiferromagnet in 82 of 96, made strong magnets' net moments 14% too large on average, and gave moments to 13 of 22 that have no magnetic order. Its competing phases and elements may have used any of our builds. Put on one zero, their energies agreed within 0.13 meV per atom in nine of ten, but about one magnetic run in fifty ended in another state."}, "notes": ["The moments are spins alone, and a site's is that within a sphere whose radius is about 0.4 of its atom's shortest bond.", "The polarisation is averaged over about 0.1 eV.", "Moments that are too large can reverse the polarisation's sign, as they do in iron.", "r²SCAN puts the magnetic metals Cr, Fe and Co too low in energy beside many of their compounds, so one that has been made can seem unstable, most of all where that element is among its competing phases.", "In our tests r²SCAN made most magnetic metals' net moments too large, a few by over half. A weak moment can be several times too large, and even a large one may not be real."], "caution": "Some of these results are doubtful; see the notes after them.", "structure": {"cell": {"a": 7.666, "c": 3.305}, "sites": [["Ca", "2a", 0, 0, 0], ["Cr", "8h", 0.1767, 0.3647, 0], ["C", "8h", 0.2465, 0.6007, 0]], "relaxed_in": "r²SCAN", "starting_structure": "a calculated one, made by putting other elements into a structure from the Materials Project or the Crystallography Open Database and relaxing it with the learned potential PET-OMat"}, "values": {"magnetic_order": "ferromagnetic", "kind_of_order_is_decided_in_this_method": true, "net_moment_μB_per_formula_unit": 2.97, "magnetisation_T": 0.36, "site_moments_μB": {"Cr": 0.73, "C": -0.12}, "spin_polarisation_at_fermi_level_percent": 13, "list_of_orders": [{"order": "parallel spins", "energy_meV_per_magnetic_atom": 0}, {"order": "spins opposed in half of the Cr–Cr pairs at 2.66 Å and none at 2.92 Å", "energy_meV_per_magnetic_atom": 13.2}, {"order": "spins opposed in none of the Cr–Cr pairs at 2.66 Å and half at 2.92 Å", "energy_meV_per_magnetic_atom": 19.5}, {"order": "spins opposed in all of the Cr–Cr pairs at 2.66 Å and half at 2.92 Å", "energy_meV_per_magnetic_atom": 22}]}, "ground_state": {"method": "r²SCAN", "program": "dft", "energy_above_hull_meV_per_atom": 11}, "notes_on_the_results": {"notes": ["By their coarse meshes of k-points, the list's energies can be several meV off.", "This is the lowest state found from 16 collinear starts. The list's distances and energies, per Cr, are from rougher runs with fewer k-points, on the structure relaxed from parallel spins. With the two compared states relaxed and with the full k-points, the best other state lies 7.7 meV per Cr higher. The list leaves out further states, from +28 up."]}}